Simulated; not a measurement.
{"formula": "V2IrPd3", "space_group": "Pmm2", "property": "Mössbauer parameters", "of": {"nucleus": "193Ir"}, "method": {"name": "r²SCAN", "program": "dft", "known_error": "These runs use the DFT code's usual PAW data, as the ground state did."}, "notes": ["The hyperfine field rests on the calculated magnetic order, leaves out its orbital and dipolar parts, which can be as large, and isn't given as a value. It has hardly been tested at this nucleus, and may be several times off.", "Spin–orbit coupling is left out, which can move the gradients at and beside Ir. In our tests it moved some heavy elements' by next to nothing, and Bi's in Bi₂Se₃ by over half.", "The gradients are those of the magnetic state, whose order, uneven filling of the orbitals or slight distortion can give a site a gradient or an asymmetry that the structure's symmetry forbids.", "The remaining notes are on the crystal's structure and ground state.", "r²SCAN can give a metal moments that are too large, or that the real one lacks, and can choose the wrong order."], "caution": "The crystal's structure or ground state is in some doubt; see the notes after the results.", "structure": {"cell": {"a": 2.746, "b": 3.722, "c": 8.362}, "sites": [["V", "1a", 0, 0, 0], ["V", "1d", 0.5, 0.5, 0.4842], ["Ir", "1a", 0, 0, 0.3398], ["Pd", "1a", 0, 0, 0.6622], ["Pd", "1d", 0.5, 0.5, 0.1596], ["Pd", "1d", 0.5, 0.5, 0.837]], "relaxed_in": "r²SCAN", "starting_structure": "a calculated one from the Open Quantum Materials Database"}, "values": {"sites": {"Ir": {"isomer_shift_mm_per_s": 0.97, "quadrupole_splitting_mm_per_s": 2.04, "Vzz_1e21_V_per_m2": 13.2, "asymmetry": 0.12, "Vzz_axis": "along b", "contact_hyperfine_field_T": null}}}, "ground_state": {"method": "r²SCAN", "program": "dft", "energy_above_hull_meV_per_atom": 78, "magnetic_order": "antiferromagnetic", "kind_of_order_is_decided_in_this_method": false}, "notes_on_the_results": {"notes": ["The parameters are for atoms at rest. Velocities are for the γ ray of 73 keV. The splitting has the sign of eQVzz, for the ground level's tabulated quadrupole moment Q of +751 mb (Stone, IAEA, INDC(NDS)-0833, 2021).", "At Ir the calculation gives a contact hyperfine field of size 8.9 T.", "By Löwdin's projections in the DFT code, Ir's d orbitals hold 7.99 electrons, and dxy + dx²−y² − (dxz + dyz)/2 − dz² is +0.04, with z along the axis of Vzz. These counts move charge from anions to cations, so they compare only between sites with like neighbours, and to about 0.03 electron. A positive imbalance makes Vzz more positive, but uneven p orbitals, which aren't counted, often outweigh it.", "The isomer shift is against Ir metal, from the density at the nucleus by a straight line that is fitted to the measured shifts of 7 sites. So few sites make the known error itself unsure, and five of them are complex ions, which we calculated in salts of our own choice.", "The remaining notes are on the crystal's structure and ground state.", "The magnetic order is undecided, since the lowest states are too close to rank with confidence."]}, "run_times": {"this_property": ["r²SCAN single point with electric field gradients (24 atoms, 588 k-points, spin-polarised): 6.1 min on 16 vCPUs (Intel Xeon).", "r²SCAN single point with electric field gradients on a coarser k-mesh as a check (24 atoms, 280 k-points, spin-polarised): 3.7 min on 16 vCPUs (Intel Xeon).", "r²SCAN single point (24 atoms, 288 k-points, spin-polarised): 4.9 min on 16 vCPUs (Intel Xeon).", "Together these used 3.9 vCPU-hours."]}}